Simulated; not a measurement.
{"material": "Pnma Co₂Si(101) on R-3 Zn₂SiO₄(21-31)", "family": "metals on semiconductors and insulators", "design": {"substrate": "Zn2SiO4", "film": "Co2Si", "fit": 1}, "method": "One abrupt interface between two stoichiometric slabs in vacuum, at 0 K, with the film strained to the substrate. Indices are on the axes of each space group's standard setting. Each crystal was relaxed beforehand in r²SCAN+rVV10 in VASP. The learned potential PET-MAD ranked its faces and endings, and with D3 chose the arrangement, and but for magnetic metals and some other magnets set the film's thinning and inner displacements and each slab's far face, which DFT holds as they are. r²SCAN+rVV10 in our DFT code (PAW, 480 eV, dipole correction) relaxed up to 6 Å on each side of the interface, and the same atoms of each slab alone, for up to three pairs of endings. The values are those of the pair with the highest work of separation less the cost of its two cuts, which is the potential's less what the bare slabs gain in DFT. Band edges are those of the unstrained bulk crystals in HSE06, plus any spin–orbit shift from r²SCAN in VASP, lined up by the atoms' potentials in each slab's middle, and followed to the interface along any field there.", "check_against_measurements": {"summary": "The barriers were compared with published measurements on 249 pairs, whatever face was measured and with a pair's two barriers related by its measured gap, and were 0.45 eV off for electrons and 0.53 for holes (root mean square), with the largest misses on wide gaps. Their differences between two substrates under one metal beat predicting none, though for electrons only narrowly without the gaps of over 5 eV, but those between two metals on one substrate didn't: they were 0.44 eV off against 0.38, though 70% of those measured at 0.2 eV or more had the right sign. The works were compared with those of 62 pairs, mostly from liquid drops on ceramics or glass and then raised by 28% (the median by which the solid metals' calculated surface energies exceed their liquids' measured surface tensions), and were 0.76 J/m² too high on average, most of all on nitrides, SiC and diamond, and their differences were worse than predicting none (1.04 against 0.54 J/m²). The dipole is unchecked. Where two metals' barriers were calculated to differ by 0.65 eV or more, the measured difference was typically a third of that, so a ranking of metals is the calculation's, and may not hold in real contacts. The 25 electron barriers that were calculated at 0.6 eV or less, with 1.5 eV or more for holes, were 0.5 eV too low on average. About a fifth of the library was added after this comparison: most of its magnets, ordered alloys and semimetals, every crystal of over 24 atoms, and those with Pr, Nd or a noble gas. Eleven electron barriers with those metals, seven of them Cr's, were then 0.77 eV off, or 0.43 without Cr on BN, which was 2.2 eV too low. Three more were stopped unfinished.", "properties": {"electron barrier": {"bar": "missed, with an error in a change of substrate of 0.63 eV, against a bar of 0.40 and 1.31 for predicting no change", "least_change_taken_as_resolved": "0.65 eV"}, "hole barrier": {"bar": "missed, with an error in a change of substrate of 0.80 eV, against a bar of 0.40 and 1.71 for predicting no change", "least_change_taken_as_resolved": "0.8 eV"}}, "failed": {"a barrier's change between two metals on one substrate": "an error of 0.44 eV, against a bar of 0.40 and 0.38 for predicting no change", "work of separation": "an error in a change of 1.04 J/m², against a bar of 0.45 and 0.54 for predicting no change"}}, "known_limit": "Against measurements of liquid metals on crystals with a gap, this method's works of separation did worse than predicting no change. They are those of ideal, clean faces, and can be many times the measured ones, above all on diamond, SiC and nitrides.", "warnings": ["Co₂Si is taken to have no magnetic order, and so has no spin here, whether or not r²SCAN would give it a moment.", "Only those faces of Zn₂SiO₄ that have small cells were tried, so it may have one of lower energy.", "Nothing tests how far the two crystals would react in time, or whether this interface could be grown. Other faces, endings or oxygen contents can give very different values."], "caution": "Some of these results are doubtful; see the notes after them.", "substrate": {"formula": "Zn2SiO4", "space_group": "R-3", "lattice_lengths_A": [13.916, 13.916, 9.281], "face": "(21-31)", "cells_in_the_ending": 1, "outer_planes_before_relaxing": "Zn₂, Zn₂O₄ at 0.5 Å, ZnO₃ at 0.9 Å, ZnO at 1.1 Å (the cut goes through a plane of Zn₃, and leaves it partly filled, with Zn₂)", "on_the_relaxed_bare_face": "each element's outermost atom lies at a depth of 0.0 Å for O, 0.3 Å for Zn and 1.0 Å for Si", "hse06_gap_eV": 4.85, "r2scan_rvv10_gap_without_spin_orbit_coupling_eV": 3.43, "spin_orbit_coupling_included": true, "bare_ionisation_energy_eV": 8.25, "bare_electron_affinity_eV": 3.4}, "film": {"formula": "Co2Si", "space_group": "Pnma", "lattice_lengths_A": [4.798, 3.659, 6.982], "face": "(101)", "cells_in_the_ending": 1, "outer_planes_before_relaxing": "Si, Co at 0.3 Å, Co₂Si at 0.7 Å, Co at 1.2 Å", "on_the_relaxed_bare_face": "each element's outermost atom lies at a depth of 0.0 Å for Si and 0.3 Å for Co", "note": "The lattice lengths are the unstrained crystal's, and the bare levels the strained film's.", "bare_work_function_eV": 4.87}, "fit": "4 cells of Co₂Si(101) on 1 of Zn₂SiO₄(21-31), with [10-1] along [1-10-1], in 126.9 Å² and 354 atoms; the film is strained by +3.6% and −1.2% in the plane and −0.9% along its normal", "values": {"electron_barrier_eV": 1.36, "hole_barrier_eV": 3.49, "work_of_separation_J_per_m2": 1.82, "shortest_distance_across_A": 1.72, "interface_dipole_eV": 0.11}, "standard_errors": {}, "definitions": {"electron_barrier_eV": "The substrate's conduction edge less the Fermi level.", "hole_barrier_eV": "The Fermi level less the substrate's valence edge.", "work_of_separation_J_per_m2": "The energy to part the interface into two relaxed slabs, with the film still strained.", "shortest_distance_across_A": "The shortest distance between an atom of the substrate and one of the film.", "interface_dipole_eV": "How far joining raises the film's levels against the substrate's, from where a common vacuum level puts them."}, "search": ["the learned potential PET-MAD, with D3's dispersion, relaxed 48 placings of 3 pairs of endings, and has a work of separation of 1.86 J/m² for this one", "Zn₂SiO₄ ends, before relaxing and in one cell of its face, in Zn₂, Zn₂O₄ at 0.5 Å, ZnO₃ at 0.9 Å, ZnO at 1.1 Å (the cut goes through a plane of Zn₃, and leaves it partly filled, with Zn₂)", "Co₂Si ends, before relaxing and in one cell of its face, in Si, Co at 0.3 Å, Co₂Si at 0.7 Å, Co at 1.2 Å"], "other_endings": ["in the same DFT with Co₂Si ending in Co, Co₂Si at 0.5 Å, Co at 0.9 Å, Si at 1.2 Å, which ranks 0.10 J/m² behind: electron barrier 1.41 eV, hole barrier 3.44 eV, dipole +0.13 eV and work of separation 1.80 J/m², with a bare work function of 4.94 eV for Co₂Si and Si–O nearest across (its joined cell's furthest atom, of Zn, moved 1.35 Å; less sure, for a rearranged joined cell, a rearranged bare slab and the start of a reaction or of mixing)", "in the same DFT with Co₂Si ending in Co₂Si, Co at 0.5 Å, Si at 0.8 Å, Si at 1.6 Å, which ranks 0.43 J/m² behind: electron barrier 1.32 eV, hole barrier 3.53 eV, dipole +0.00 eV and work of separation 1.64 J/m², with a bare work function of 4.72 eV for Co₂Si and Si–O nearest across (its joined cell's furthest atom, of Zn, moved 1.23 Å; less sure, for a rearranged joined cell and a rearranged bare slab)"], "bonding": "shortest distance across 1.72 Å (Si–O, the film's atom first); contacts within 1.17 times their covalent radii and 0.7 Å of both atoms' shortest: Si–O 3.9 per nm² at 1.72–1.89 Å, Co–O 3.9 per nm² at 1.95–2.13 Å, Co–Zn 11.0 per nm² at 2.31–2.67 Å, Si–Zn 0.8 per nm² at 2.59 Å", "structure": {"cell_A": [[8.61, 0.0, 0.0], [0.698, 14.738, 0.0], [0.0, 0.0, 44.8]], "symbols": "Zn Zn O O O Zn O Zn O O O Zn O Zn Si Si O O O O Si Si O O O O Si Si Zn O Zn O O O Zn O Zn O O O Zn Zn Zn Zn O O O Zn O Zn O O O Zn O Zn Si Si O O O O Si Si O O O O Si Si Zn O Zn O O O Zn O Zn O O O Zn Zn Zn Zn O O O Zn O Zn O O O Zn O Zn Si Si O O O O Si Si O O O O Si Si Zn O Zn O O O Zn O Zn O O O Zn Zn Zn Zn O O O Zn O Zn O O O Zn O Zn Si Si O O O O Si Si O O O O Si Si Zn O Zn O O O Zn O Zn O O O Zn Zn Zn Zn O O O Zn O Zn O O O Zn O Zn Si Si O O O O Si Si O O O O Si Si Zn O Zn O O O Zn O Zn O O O Zn Zn Si Co Co Co Si Co Co Si Co Co Co Si Si Co Co Co Si Co Co Si Co Co Co Si Si Co Co Co Si Co Co Si Co Co Co Si Si Co Co Co Si Co Co Si Co Co Co Si Si Co Co Co Si Co Co Si Co Co Co Si Si Co Co Co Si Co Co Si Co Co Co Si Si Co Co Co Si Co Co Si Co Co Co Si Si Co Co Co Si Co Co Si Co Co Co Si Si Co Co Co Si Co Co Si Co Co Co Si Si Co Co Co Si Co Co Si Co Co Co Si Si Co Co Co Si Co Co Si Co Co Co Si Si Co Co Co Si Co Co Si Co Co Co Si", "substrate_atoms": 210, "positions_from_the_learned_potential_A": [[7.27, 10.04, 7.21], [0.17, 2.16, 6.97], [7.82, 0.3, 6.72], [1.21, 3.75, 6.92], [7.14, 8.38, 6.64], [6.03, 0.0, 7.15], [4.54, 7.96, 7.01], [2.92, 7.16, 7.34], [1.68, 13.05, 7.04], [5.34, 13.55, 7.18], [7.08, 3.22, 7.45], [7.74, 5.02, 7.65], [1.41, 8.21, 7.47], [2.54, 11.67, 7.85], [5.99, 7.81, 7.62], [0.97, 14.28, 7.76], [6.98, 11.64, 7.97], [1.17, 0.85, 8.13], [6.33, 6.25, 8.04], [3.18, 5.38, 8.06], [1.85, 4.43, 8.25], [5.53, 12.41, 8.28], [4.32, 11.29, 8.33], [1.19, 10.54, 8.72], [5.83, 1.23, 8.67], [0.62, 5.41, 8.74], [6.52, 2.67, 8.89], [1.4, 8.9, 8.91], [4.87, 5.45, 9.08], [6.03, 8.81, 9.0], [8.43, 11.81, 9.32], [8.85, 13.69, 9.16], [2.22, 3.35, 9.41], [5.39, 3.65, 9.55], [4.41, 9.73, 9.57], [2.85, 8.62, 9.64], [0.98, 1.91, 9.74], [8.89, 8.29, 9.92], [5.68, 13.02, 9.79], [7.79, 2.65, 9.93], [5.36, 0.14, 10.18], [8.83, 6.4, 10.33], [3.81, 2.96, 10.44], [7.22, 9.05, 10.54], [4.87, 6.45, 10.79], [7.71, 10.92, 10.88], [3.84, 1.08, 10.92], [3.16, 7.33, 11.05], [1.24, 0.62, 11.14], [9.06, 14.15, 11.08], [7.31, 5.6, 11.23], [1.81, 5.99, 11.37], [4.38, 10.48, 11.45], [5.05, 12.32, 11.49], [6.72, 0.33, 11.53], [7.66, 3.73, 11.55], [2.69, 0.44, 11.85], [6.09, 6.48, 11.87], [3.45, 3.97, 12.06], [6.65, 8.0, 12.08], [3.66, 13.58, 12.13], [9.2, 12.61, 12.31], [7.94, 11.57, 12.37], [2.07, 4.77, 12.41], [0.8, 3.73, 12.46], [6.35, 2.75, 12.65], [3.35, 8.34, 12.7], [6.56, 12.37, 12.72], [3.91, 9.85, 12.9], [6.62, 1.16, 12.92], [2.35, 12.62, 13.22], [2.55, 1.25, 13.26], [4.95, 4.0, 13.29], [5.65, 5.82, 13.31], [8.21, 10.37, 13.44], [2.72, 10.75, 13.58], [0.92, 2.22, 13.7], [8.05, 0.97, 13.7], [6.87, 9.0, 13.74], [5.45, 0.52, 13.85], [2.29, 5.44, 13.88], [5.16, 9.88, 13.95], [2.77, 7.29, 14.23], [6.18, 13.38, 14.33], [1.18, 10.06, 14.54], [3.9, 1.41, 14.64], [2.21, 13.56, 14.91], [4.38, 3.26, 14.98], [1.22, 8.18, 15.01], [9.1, 14.44, 15.13], [7.23, 7.73, 15.16], [5.75, 6.48, 15.17], [4.64, 12.69, 15.28], [7.77, 13.06, 15.43], [1.02, 2.88, 15.56], [1.72, 4.71, 15.58], [4.12, 7.45, 15.6], [5.02, 10.82, 15.65], [8.66, 7.54, 15.94], [3.45, 13.59, 15.96], [0.81, 11.07, 16.15], [3.32, 0.36, 16.17], [0.32, 5.95, 16.22], [5.87, 4.97, 16.4], [4.6, 3.93, 16.46], [8.04, 11.87, 16.5], [6.77, 10.83, 16.55], [3.71, 9.85, 16.74], [8.63, 0.7, 16.79], [3.22, 4.73, 16.81], [0.58, 2.22, 16.99], [3.98, 8.26, 17.01], [7.63, 4.98, 17.31], [8.52, 8.35, 17.35], [2.31, 11.1, 17.38], [3.01, 12.93, 17.4], [4.88, 2.74, 17.53], [8.0, 3.12, 17.67], [6.89, 9.32, 17.79], [5.41, 8.07, 17.79], [3.54, 1.36, 17.83], [2.81, 7.62, 17.94], [8.26, 12.55, 17.97], [1.82, 2.24, 18.04], [8.74, 14.39, 18.31], [2.85, 5.74, 18.42], [6.46, 2.43, 18.63], [1.26, 8.51, 18.73], [7.48, 5.93, 19.0], [1.74, 10.36, 19.07], [6.5, 0.54, 19.1], [5.77, 6.8, 19.21], [3.9, 0.1, 19.25], [3.11, 13.59, 19.26], [1.31, 5.05, 19.37], [4.43, 5.43, 19.52], [6.99, 9.98, 19.65], [7.69, 11.81, 19.67], [1.49, 14.56, 19.69], [1.68, 3.19, 19.74], [6.02, 14.64, 20.03], [8.73, 5.95, 20.05], [6.08, 3.44, 20.24], [0.68, 7.46, 20.26], [6.29, 13.05, 20.31], [3.23, 12.07, 20.49], [1.97, 11.04, 20.55], [4.7, 4.23, 20.59], [3.44, 3.2, 20.64], [0.38, 2.22, 20.83], [5.99, 7.81, 20.87], [0.59, 11.83, 20.9], [6.54, 9.32, 21.06], [0.65, 0.63, 21.11], [4.97, 12.09, 21.37], [5.19, 0.74, 21.43], [7.57, 3.43, 21.49], [8.29, 5.27, 21.48], [2.25, 9.85, 21.63], [5.34, 10.22, 21.75], [3.56, 1.67, 21.85], [2.04, 0.48, 21.99], [0.89, 8.49, 21.9], [8.07, 0.01, 22.02], [4.88, 4.9, 22.07], [7.78, 9.34, 22.11], [5.4, 6.73, 22.37], [8.92, 12.88, 22.47], [3.83, 9.5, 22.72], [6.53, 0.88, 22.82], [4.8, 13.25, 22.96], [6.92, 2.71, 23.18], [3.83, 7.6, 23.18], [3.15, 14.09, 23.54], [1.22, 7.27, 23.4], [8.38, 5.94, 23.29], [7.25, 12.19, 23.14], [1.87, 12.65, 23.65], [3.65, 2.27, 23.8], [4.2, 4.18, 23.72], [6.78, 6.93, 23.71], [7.55, 10.38, 23.71], [2.66, 6.95, 24.08], [6.1, 13.05, 23.91], [3.46, 10.48, 24.36], [6.72, 14.5, 24.33], [2.77, 5.35, 24.36], [8.36, 4.41, 24.51], [7.08, 3.39, 24.67], [2.11, 11.35, 24.58], [0.79, 10.4, 24.44], [6.34, 9.33, 24.81], [2.65, 0.34, 25.44], [5.73, 4.29, 24.93], [3.35, 1.84, 25.32], [6.62, 7.75, 25.09], [1.19, 4.83, 25.67], [2.6, 7.71, 25.56], [4.94, 10.34, 25.75], [5.66, 12.19, 25.2], [7.3, 2.21, 25.77], [2.27, 2.94, 25.99], [0.92, 8.97, 25.68], [8.08, 7.6, 25.88], [6.56, 0.33, 26.1], [5.45, 7.15, 26.02], [2.33, 11.92, 26.12], [4.66, 1.84, 26.31], [5.39, 13.18, 26.78], [5.15, 5.24, 26.52], [5.36, 5.63, 38.16], [7.0, 3.84, 37.88], [3.09, 5.69, 37.57], [1.09, 3.76, 37.59], [8.49, 5.64, 37.55], [4.71, 3.8, 37.08], [6.55, 5.67, 36.24], [2.69, 3.81, 36.0], [1.42, 5.67, 35.79], [8.13, 3.8, 35.77], [4.09, 5.64, 35.47], [5.79, 3.84, 35.09], [8.18, 5.64, 34.39], [1.27, 3.84, 34.07], [5.87, 5.68, 33.76], [3.91, 3.8, 33.75], [2.67, 5.66, 33.57], [7.5, 3.81, 33.24], [0.67, 5.66, 32.4], [5.5, 3.82, 32.03], [4.25, 5.68, 31.87], [2.32, 3.84, 31.88], [6.89, 5.64, 31.55], [8.55, 3.82, 31.22], [2.43, 5.64, 30.47], [4.09, 3.87, 30.1], [8.66, 5.66, 29.91], [6.7, 3.8, 29.77], [5.51, 5.7, 29.63], [1.65, 3.77, 29.46], [3.55, 5.68, 28.39], [8.41, 3.9, 28.19], [7.12, 5.69, 28.05], [4.9, 3.19, 27.82], [1.23, 5.64, 27.87], [2.72, 3.78, 27.49], [5.19, 1.94, 38.16], [6.83, 0.16, 37.88], [2.91, 2.01, 37.57], [0.91, 0.08, 37.59], [8.32, 1.96, 37.55], [4.54, 0.12, 37.08], [6.37, 1.99, 36.24], [2.52, 0.13, 36.0], [1.24, 1.98, 35.79], [7.95, 0.12, 35.77], [3.92, 1.95, 35.47], [5.62, 0.15, 35.09], [8.01, 1.96, 34.39], [1.1, 0.15, 34.07], [5.69, 1.99, 33.76], [3.74, 0.11, 33.75], [2.49, 1.98, 33.57], [7.32, 0.13, 33.24], [0.49, 1.98, 32.4], [5.33, 0.13, 32.07], [4.08, 2.01, 31.87], [2.14, 0.09, 31.9], [6.73, 1.96, 31.57], [8.4, 0.15, 31.23], [2.09, 1.94, 30.68], [3.95, 0.14, 30.18], [8.44, 1.97, 29.83], [6.54, 0.13, 29.82], [5.35, 1.99, 29.72], [1.49, 0.12, 29.43], [3.14, 1.91, 28.76], [8.16, 0.18, 28.18], [7.13, 2.16, 27.76], [4.81, 0.57, 27.88], [1.03, 1.92, 27.75], [2.45, 0.08, 27.31], [5.71, 13.0, 38.16], [7.35, 11.21, 37.88], [3.44, 13.06, 37.57], [1.44, 11.13, 37.59], [8.84, 13.01, 37.55], [5.06, 11.17, 37.08], [6.89, 13.04, 36.24], [3.04, 11.18, 36.0], [1.77, 13.04, 35.79], [8.47, 11.17, 35.77], [4.44, 13.0, 35.47], [6.14, 11.21, 35.09], [8.53, 13.01, 34.39], [1.62, 11.21, 34.07], [6.22, 13.04, 33.76], [4.26, 11.17, 33.75], [3.01, 13.03, 33.57], [7.85, 11.18, 33.24], [1.02, 13.04, 32.4], [5.84, 11.17, 32.06], [4.6, 13.04, 31.89], [2.64, 11.16, 31.87], [7.24, 13.01, 31.56], [8.95, 11.22, 31.25], [2.7, 13.0, 30.57], [4.41, 11.2, 30.17], [9.01, 13.05, 29.86], [7.07, 11.18, 29.86], [5.86, 13.04, 29.61], [2.0, 11.21, 29.36], [3.81, 13.1, 28.6], [8.63, 11.26, 28.14], [7.46, 13.17, 27.98], [5.43, 11.1, 28.05], [1.5, 13.09, 27.69], [3.19, 11.28, 27.46], [5.54, 9.31, 38.16], [7.17, 7.52, 37.88], [3.26, 9.38, 37.57], [1.26, 7.45, 37.59], [8.66, 9.33, 37.55], [4.89, 7.49, 37.08], [6.72, 9.36, 36.24], [2.87, 7.5, 36.0], [1.59, 9.35, 35.79], [8.3, 7.49, 35.77], [4.27, 9.32, 35.47], [5.97, 7.52, 35.09], [8.36, 9.33, 34.39], [1.45, 7.52, 34.07], [6.04, 9.36, 33.76], [4.09, 7.48, 33.75], [2.84, 9.35, 33.57], [7.67, 7.5, 33.24], [0.85, 9.35, 32.41], [5.67, 7.5, 32.04], [4.41, 9.35, 31.88], [2.46, 7.49, 31.85], [7.05, 9.31, 31.56], [8.76, 7.52, 31.24], [2.58, 9.33, 30.48], [4.25, 7.53, 30.11], [8.81, 9.38, 29.93], [6.98, 7.51, 29.73], [5.63, 9.32, 29.61], [1.79, 7.48, 29.37], [3.61, 9.32, 28.43], [8.46, 7.5, 27.69], [7.27, 9.46, 28.05], [5.26, 7.48, 27.93], [1.3, 9.34, 27.95], [2.8, 7.52, 27.26]], "relaxed_positions_A": [[7.27, 10.04, 7.21], [0.17, 2.16, 6.97], [7.82, 0.3, 6.72], [1.21, 3.75, 6.92], [7.14, 8.38, 6.64], [6.03, 0.0, 7.15], [4.54, 7.96, 7.01], [2.92, 7.16, 7.34], [1.68, 13.05, 7.04], [5.34, 13.55, 7.18], [7.08, 3.22, 7.45], [7.74, 5.02, 7.65], [1.41, 8.21, 7.47], [2.54, 11.67, 7.85], [5.99, 7.81, 7.62], [0.97, 14.28, 7.76], [6.98, 11.64, 7.97], [1.17, 0.85, 8.13], [6.33, 6.25, 8.04], [3.18, 5.38, 8.06], [1.85, 4.43, 8.25], [5.53, 12.41, 8.28], [4.32, 11.29, 8.33], [1.19, 10.54, 8.72], [5.83, 1.23, 8.67], [0.62, 5.41, 8.74], [6.52, 2.67, 8.89], [1.4, 8.9, 8.91], [4.87, 5.45, 9.08], [6.03, 8.81, 9.0], [8.43, 11.81, 9.32], [8.85, 13.69, 9.16], [2.22, 3.35, 9.41], [5.39, 3.65, 9.55], [4.41, 9.73, 9.57], [2.85, 8.62, 9.64], [0.98, 1.91, 9.74], [8.89, 8.29, 9.92], [5.68, 13.02, 9.79], [7.79, 2.65, 9.93], [5.36, 0.14, 10.18], [8.83, 6.4, 10.33], [3.81, 2.96, 10.44], [7.22, 9.05, 10.54], [4.87, 6.45, 10.79], [7.71, 10.92, 10.88], [3.84, 1.08, 10.92], [3.16, 7.33, 11.05], [1.24, 0.62, 11.14], [9.06, 14.15, 11.08], [7.31, 5.6, 11.23], [1.81, 5.99, 11.37], [4.38, 10.48, 11.45], [5.05, 12.32, 11.49], [6.72, 0.33, 11.53], [7.66, 3.73, 11.55], [2.69, 0.44, 11.85], [6.09, 6.48, 11.87], [3.45, 3.97, 12.06], [6.65, 8.0, 12.08], [3.66, 13.58, 12.13], [9.2, 12.61, 12.31], [7.94, 11.57, 12.37], [2.07, 4.77, 12.41], [0.8, 3.73, 12.46], [6.35, 2.75, 12.65], [3.35, 8.34, 12.7], [6.56, 12.37, 12.72], [3.91, 9.85, 12.9], [6.62, 1.16, 12.92], [2.35, 12.62, 13.22], [2.55, 1.25, 13.26], [4.95, 4.0, 13.29], [5.65, 5.82, 13.31], [8.21, 10.37, 13.44], [2.72, 10.75, 13.58], [0.92, 2.22, 13.7], [8.05, 0.97, 13.7], [6.87, 9.0, 13.74], [5.45, 0.52, 13.85], [2.29, 5.44, 13.88], [5.16, 9.88, 13.95], [2.77, 7.29, 14.23], [6.18, 13.38, 14.33], [1.18, 10.06, 14.54], [3.9, 1.41, 14.64], [2.21, 13.56, 14.91], [4.38, 3.26, 14.98], [1.22, 8.18, 15.01], [9.1, 14.44, 15.13], [7.23, 7.73, 15.16], [5.75, 6.48, 15.17], [4.64, 12.69, 15.28], [7.77, 13.06, 15.43], [1.02, 2.88, 15.56], [1.72, 4.71, 15.58], [4.12, 7.45, 15.6], [5.02, 10.82, 15.65], [8.66, 7.54, 15.94], [3.45, 13.59, 15.96], [0.81, 11.07, 16.15], [3.32, 0.36, 16.17], [0.32, 5.95, 16.22], [5.87, 4.97, 16.4], [4.6, 3.93, 16.46], [8.04, 11.87, 16.5], [6.77, 10.83, 16.55], [3.71, 9.85, 16.74], [8.63, 0.7, 16.79], [3.22, 4.73, 16.81], [0.58, 2.22, 16.99], [3.98, 8.26, 17.01], [7.63, 4.98, 17.31], [8.52, 8.35, 17.35], [2.31, 11.1, 17.38], [3.01, 12.93, 17.4], [4.88, 2.74, 17.53], [8.0, 3.12, 17.67], [6.89, 9.32, 17.79], [5.41, 8.07, 17.79], [3.54, 1.36, 17.83], [2.81, 7.62, 17.94], [8.26, 12.55, 17.97], [1.82, 2.24, 18.04], [8.74, 14.39, 18.31], [2.85, 5.74, 18.42], [6.46, 2.43, 18.63], [1.26, 8.51, 18.73], [7.48, 5.93, 19.0], [1.74, 10.36, 19.07], [6.5, 0.54, 19.1], [5.77, 6.8, 19.21], [3.9, 0.1, 19.25], [3.11, 13.59, 19.26], [1.31, 5.05, 19.37], [4.43, 5.43, 19.52], [6.99, 9.98, 19.65], [7.69, 11.81, 19.67], [1.49, 14.56, 19.69], [1.68, 3.19, 19.74], [6.02, 14.64, 20.03], [8.73, 5.95, 20.05], [6.08, 3.44, 20.24], [0.68, 7.46, 20.26], [6.29, 13.05, 20.31], [3.23, 12.07, 20.49], [1.97, 11.04, 20.55], [4.7, 4.23, 20.59], [3.44, 3.2, 20.64], [0.38, 2.22, 20.83], [5.99, 7.81, 20.87], [0.59, 11.83, 20.9], [6.53, 9.32, 21.07], [0.65, 0.63, 21.11], [4.96, 12.1, 21.38], [5.2, 0.75, 21.42], [7.57, 3.43, 21.51], [8.29, 5.27, 21.47], [2.25, 9.85, 21.62], [5.34, 10.23, 21.74], [3.56, 1.67, 21.86], [2.04, 0.48, 21.98], [0.89, 8.5, 21.91], [8.07, 0.01, 22.02], [4.88, 4.9, 22.07], [7.78, 9.35, 22.11], [5.38, 6.74, 22.37], [8.93, 12.88, 22.49], [3.84, 9.52, 22.73], [6.52, 0.88, 22.82], [4.79, 13.28, 22.94], [6.89, 2.71, 23.18], [3.82, 7.61, 23.16], [3.15, 14.11, 23.57], [1.2, 7.27, 23.39], [8.37, 5.93, 23.3], [7.23, 12.21, 23.13], [1.87, 12.67, 23.67], [3.7, 2.27, 23.79], [4.22, 4.19, 23.74], [6.75, 6.91, 23.7], [7.54, 10.4, 23.72], [2.65, 6.96, 24.08], [6.09, 13.07, 23.9], [3.47, 10.5, 24.35], [6.71, 14.52, 24.33], [2.77, 5.37, 24.35], [8.37, 4.37, 24.48], [7.08, 3.37, 24.67], [2.12, 11.35, 24.59], [0.8, 10.4, 24.41], [6.31, 9.32, 24.77], [2.65, 0.37, 25.45], [5.74, 4.27, 24.96], [3.39, 1.85, 25.32], [6.61, 7.75, 25.07], [1.19, 4.84, 25.65], [2.61, 7.73, 25.55], [4.98, 10.36, 25.76], [5.62, 12.21, 25.17], [7.31, 2.18, 25.76], [2.35, 3.01, 25.94], [0.89, 9.03, 25.72], [8.09, 7.6, 25.81], [6.56, 0.29, 26.13], [5.45, 7.15, 26.03], [2.31, 11.89, 26.14], [4.68, 1.83, 26.32], [5.39, 13.12, 26.81], [5.23, 5.24, 26.58], [5.38, 5.61, 38.2], [7.02, 3.83, 37.92], [3.1, 5.68, 37.61], [1.1, 3.75, 37.63], [8.51, 5.63, 37.59], [4.73, 3.79, 37.12], [6.56, 5.66, 36.27], [2.71, 3.8, 36.04], [1.43, 5.65, 35.83], [8.14, 3.79, 35.81], [4.11, 5.62, 35.51], [5.81, 3.83, 35.13], [8.2, 5.63, 34.43], [1.29, 3.83, 34.11], [5.88, 5.66, 33.79], [3.93, 3.79, 33.78], [2.68, 5.65, 33.61], [7.52, 3.8, 33.28], [0.69, 5.64, 32.44], [5.52, 3.81, 32.07], [4.25, 5.67, 31.91], [2.31, 3.83, 31.92], [6.9, 5.64, 31.57], [8.55, 3.8, 31.25], [2.46, 5.63, 30.48], [4.08, 3.84, 30.13], [8.68, 5.64, 29.93], [6.7, 3.79, 29.83], [5.49, 5.67, 29.61], [1.66, 3.74, 29.49], [3.52, 5.65, 28.38], [8.41, 3.88, 28.2], [7.16, 5.69, 28.13], [4.9, 3.17, 27.84], [1.24, 5.64, 27.86], [2.69, 3.75, 27.49], [5.21, 1.93, 38.2], [6.84, 0.14, 37.92], [2.93, 2.0, 37.61], [0.93, 0.07, 37.63], [8.33, 1.95, 37.59], [4.56, 0.11, 37.12], [6.39, 1.98, 36.27], [2.53, 0.12, 36.04], [1.26, 1.97, 35.83], [7.97, 0.11, 35.81], [3.94, 1.94, 35.51], [5.64, 0.14, 35.13], [8.02, 1.95, 34.43], [1.11, 0.14, 34.11], [5.71, 1.98, 33.79], [3.76, 0.1, 33.78], [2.51, 1.97, 33.61], [7.34, 0.11, 33.28], [0.51, 1.96, 32.43], [5.34, 0.12, 32.11], [4.1, 2.01, 31.89], [2.13, 0.07, 31.94], [6.75, 1.94, 31.6], [8.39, 0.13, 31.25], [2.11, 1.92, 30.7], [3.94, 0.12, 30.21], [8.45, 1.95, 29.87], [6.53, 0.09, 29.88], [5.39, 1.97, 29.71], [1.48, 0.1, 29.45], [3.15, 1.89, 28.78], [8.13, 0.17, 28.18], [7.12, 2.17, 27.76], [4.77, 0.54, 27.88], [1.02, 1.89, 27.82], [2.44, 0.07, 27.31], [5.73, 12.98, 38.2], [7.37, 11.2, 37.92], [3.45, 13.05, 37.61], [1.45, 11.12, 37.63], [8.86, 13.0, 37.59], [5.08, 11.16, 37.12], [6.91, 13.03, 36.27], [3.06, 11.17, 36.04], [1.78, 13.02, 35.83], [8.49, 11.16, 35.81], [4.46, 12.99, 35.51], [6.16, 11.19, 35.13], [8.55, 13.0, 34.43], [1.64, 11.2, 34.11], [6.23, 13.03, 33.79], [4.28, 11.15, 33.78], [3.03, 13.02, 33.61], [7.86, 11.17, 33.28], [1.04, 13.02, 32.43], [5.86, 11.16, 32.09], [4.61, 13.03, 31.93], [2.63, 11.14, 31.91], [7.25, 12.98, 31.58], [8.93, 11.19, 31.26], [2.71, 12.99, 30.6], [4.39, 11.2, 30.21], [9.01, 13.04, 29.88], [7.06, 11.17, 29.87], [5.85, 13.03, 29.57], [1.99, 11.2, 29.4], [3.8, 13.09, 28.62], [8.63, 11.23, 28.12], [7.48, 13.14, 28.0], [5.43, 11.03, 28.06], [1.51, 13.1, 27.7], [3.19, 11.24, 27.48], [5.56, 9.3, 38.2], [7.19, 7.51, 37.92], [3.28, 9.37, 37.61], [1.28, 7.44, 37.63], [8.68, 9.32, 37.59], [4.9, 7.48, 37.12], [6.74, 9.34, 36.27], [2.88, 7.49, 36.04], [1.61, 9.34, 35.83], [8.32, 7.48, 35.81], [4.29, 9.31, 35.51], [5.99, 7.51, 35.13], [8.37, 9.31, 34.43], [1.46, 7.51, 34.11], [6.06, 9.35, 33.79], [4.1, 7.47, 33.78], [2.86, 9.34, 33.61], [7.69, 7.48, 33.28], [0.87, 9.33, 32.44], [5.68, 7.48, 32.06], [4.42, 9.34, 31.9], [2.46, 7.47, 31.89], [7.06, 9.3, 31.58], [8.76, 7.5, 31.26], [2.57, 9.32, 30.52], [4.24, 7.5, 30.16], [8.8, 9.36, 29.94], [6.96, 7.49, 29.8], [5.63, 9.3, 29.65], [1.77, 7.46, 29.41], [3.58, 9.27, 28.48], [8.43, 7.48, 27.61], [7.27, 9.43, 28.09], [5.25, 7.48, 27.94], [1.31, 9.31, 27.97], [2.76, 7.51, 27.25]], "largest_force_eV_per_A": 0.043}, "notes_on_the_results": {"warnings": ["Zn₂SiO₄'s bare levels, and so the dipole, are those of its partly filled plane, and may be far from a real surface's. So may the line-up, where the crystals hardly bond.", "The joined cell has rearranged, moving an atom of Zn in Zn₂SiO₄ by 2.7 Å, and another search could end elsewhere.", "The crystals have begun to react or mix, and the values include that. These atoms have lost at least half of their shortest bonds to their own crystal, and are bonded to the other: 1 Zn of Zn₂SiO₄ (from O to Co).", "Alone, the slab of Zn₂SiO₄ has rearranged, moving an atom of Zn by 1.2 Å. Its bare levels are that slab's, and the work is measured against it.", "Co₂Si relaxed to a volume 6% under that of the measured structure from which it started."]}, "run_times": ["structure search with the learned potential PET-MAD and D3 (354 atoms): 1,423 s on 16 vCPUs (Intel Xeon).", "r²SCAN+rVV10 potentials and edges of a bulk crystal in our DFT code (42 atoms): 16 s on 16 vCPUs (Intel Xeon).", "HSE06 band edges of a bulk crystal in our DFT code (42 atoms): 19 s on 60 vCPUs (AMD EPYC).", "r²SCAN+rVV10 relaxation of a slab in our DFT code, 8 runs (144 to 354 atoms): 154 to 5,477 s each on 16 vCPUs (AMD EPYC, Intel Xeon).", "r²SCAN+rVV10 single point of a slab in our DFT code, 3 runs (354 atoms): 707 to 1,040 s each on 60 vCPUs (Intel Xeon).", "r²SCAN+rVV10 single point of a slab in our DFT code, 4 runs (144 to 210 atoms): 149 to 241 s each on 16 vCPUs (AMD EPYC)."]}